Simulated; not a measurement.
{"property": "binding of a point defect to a dislocation", "host": "Ge", "host_structure": "diamond-cubic", "dislocation": "30° Shockley partial", "burgers_vector": "1/6⟨112⟩, 2.32 Å long", "line": "⟨110⟩", "glide_plane": "{111}", "form": "glide set, with its core atoms paired along the line", "defect": "interstitial Cu", "series": ["Interstitials at the 30° Shockley partial in Ge, by defect", "Interstitial Cu at the dislocations of Ge, by dislocation", "Interstitial Cu at the 30° Shockley partial in diamond-cubic elements, by host"], "definition": "The defect's energy in the perfect crystal less that at its best place found at the core, each over the same cell without it, so that a positive value means attraction. The defect is defined by the atoms added and removed, and may take any shape. The main value has the Fermi level at the middle of each method's own gap, and on each side the charge that HSE06 makes stable there, among those found. The cores' own bands keep their filling.", "cell": "A periodic cell of 576 atoms, 16.1 Å long along the line, has two straight dislocations of opposite sign, joined by a ribbon of intrinsic stacking fault. Each lies 19 Å from the nearest other, and the cell was strained to cancel its mean stress, except along the line. One dislocation takes the defect.", "method": "Plane-wave PAW DFT in our DFT code, at 0 K, with no vibrations or spin–orbit coupling. Every run has a cutoff of 330 eV (the middle of its fade, and below the program's default for many elements), with our DFT code's larger frozen core for Ge, and Gaussian smearing of 0.01 eV. r²SCAN relaxed the structures, at its own lattice. The values in HSE06 and a dielectric-dependent r²SCAN hybrid (5.6% exact exchange, which is 1/ε∞ in r²SCAN) are single points on those. Each supercell's energy follows our DFT code's search for lower electronic states, magnetic ones included. The reference is a perfect supercell of 576 atoms with the same length along the line. Forces are under 0.02 eV/Å, at the k-point (¼, ¼, ¼). Charged cells have Kumagai and Oba's correction, with r²SCAN's static permittivity (a mean of 17.7), and the two cells are aligned by the potential at the atoms farthest from the cores. A charge counts only where our own test finds its carriers bound to the defect, and not spread through the cell or along a core. A carrier that only a hybrid's own relaxation would trap is missed.", "search": "At the core the learned potential PET-MAD made 96 relaxations, from unlike hollows and other places and from random leaps. At each charge of the main search another learned potential relaxed 76 starts. In 120 more in all, the interstitial had changed places with a near atom. DFT relaxed 17 structures: the lowest of those, and at other charges its own lowest. The perfect crystal was searched likewise, with 9 in DFT.", "known_errors": "This kind of calculation missed its small check against measurements. In Si, r²SCAN binds neutral O 44% and neutral B 90% more strongly than measured, and neutral Au 53% more weakly, though measurements average over sites. A weaker check of sites, mostly against images of nitride alloys, passed with 9 of 10: in eight cases in GaN, AlN and diamond (four from one experiment) r²SCAN puts the solute on the observed side of the core, as its size alone would, and in GaN it picks the dislocation that gathers more Al, but not the one that gathers more Mg. Binding energies in other hosts, and the charge levels, are unchecked. In 15 repeats, a cell with 1.8 times the atoms changed r²SCAN's binding by 0.025 eV (3%) on average, and by up to 0.08 eV (20%) for a charged dopant in GaAs. In 5, a longer line changed it by 0.016 eV (1%) on average. In 29 random cases, two searches from different seeds, one twice as wide and neither with exchanges of atoms, gave main values within 0.05 eV in 25. For a vacancy and an interstitial in SiC they differed by 0.6 and 0.7 eV (19 and 66%). In 6 cases the energy at some charge differed by over 0.1 eV, so the other charges and the levels are less sure. On 67 bindings in 14 semiconductors, r²SCAN in VASP differed by 0.024 eV (2%) on average, and at most by 0.18 eV (43%), for Cu in InP. That leaves out five in which VASP ended in another spin state, and those in which it gave no value. In 58 tests of r²SCAN, PBEsol and RPBE on small cells, these settings gave forces within 0.5% of those at 600 eV with the default cores.", "doubts": ["Some of these results are doubtful; see the notes after them."], "charge": {"at_the_core": -1, "in_the_perfect_crystal": 1}, "binding_energy_eV": {"r²SCAN": 0.57, "HSE06": 0.54, "dielectric-dependent r²SCAN hybrid": 0.55}, "agreement": "All find attraction. They span 0.03 eV, or 5% of their mean size.", "by_charge": {"+3": {"r²SCAN at the core": "leaves holes in a band", "r²SCAN in the perfect crystal": "leaves holes in a band"}, "+1": {"r²SCAN at the core": "6 Ge at 2.42–2.57 Å, 0.0 μB", "r²SCAN in the perfect crystal": "6 Ge at 2.45 Å, 0.0 μB", "binding_eV": {"r²SCAN": 0.42, "HSE06": 0.4}}, "0": {"r²SCAN at the core": "5 Ge at 2.50–2.78 Å, 1.0 μB, and metastable, as freeing carriers to a band gains 0.27 eV", "r²SCAN in the perfect crystal": "leaves electrons in a band"}, "−1": {"r²SCAN at the core": "5 Ge at 2.31–2.78 Å, 0.0 μB", "r²SCAN in the perfect crystal": "5 Ge at 2.22–2.53 Å, 0.0 μB, and metastable, as freeing carriers to a band gains 0.69 eV"}, "−3": {"r²SCAN at the core": "leaves electrons in a band", "r²SCAN in the perfect crystal": "not calculated"}}, "charge_levels": {"about": "Transitions between the charges that count, in eV above the perfect crystal's valence edge, so with no shallow, hydrogen-like ones. HSE06 has only the charges that r²SCAN makes stable in or near its gap, at the core or in the crystal. The core's are given only within the window in which the clean core stays neutral, as judged by the clean array's bands and by opening a bond to trap two carriers.", "r²SCAN": {"crystal's_gap": 0.34, "in_the_perfect_crystal": "none found", "window": [0.09, 0.23], "at_the_core": "none found", "binding_eV_with_the_Fermi_level_at_the_window's_ends": [0.42, 0.69]}, "HSE06": {"crystal's_gap": 0.77, "in_the_perfect_crystal": "none found", "window": [0.11, 0.61], "at_the_core": {"+1/−1": 0.31}, "binding_eV_with_the_Fermi_level_at_the_window's_ends": [0.4, 0.99]}}, "by_place": {"about": "r²SCAN's binding at each unlike place that it relaxed, with the charge +1 there and in the perfect crystal.", "columns": ["x from the core's middle (Å)", "y", "the clean site's volume (% over the crystal's)", "nearest atoms", "binding (eV)"], "rows": [[0.1, -1.1, 4.1, "6 Ge at 2.42–2.57 Å", 0.42], [-1.1, 1.8, 1.7, "6 Ge at 2.39–2.85 Å", 0.31], [-3.6, -1.3, 2.0, "6 Ge at 2.39–2.63 Å", 0.21], [0.1, -1.2, 2.5, "6 Ge at 2.41–2.98 Å", 0.21], [0.9, 0.6, 3.6, "5 Ge at 2.47–3.07 Å", 0.18]]}, "structures_in_r²SCAN": {"about": "Of the main states. Atoms are given in Å from the guest, with z along the line, and at the core y normal to {111}. The crystal's nearest neighbours are 2.46 Å apart. An interstitial's clean site is the six nearest atoms of the clean cell. A Löwdin charge depends on its basis, and suits only a comparison of the two places.", "clean_core": {"period_ang": 8.03, "in_8.03_ang_of_line": {"rings_of_3_4_5_or_7_atoms": {"5": 3}, "atoms_without_their_four_usual_neighbours": {}}, "shortest_and_longest_bonds_ang": {"Ge–Ge": [2.41, 2.57]}, "least_and_greatest_bond_angle_deg": [90, 126]}, "at_the_core": {"ang_from_the_core's_middle": 1.0, "side": "the extra half-plane's (compressed)", "clean_site's_Voronoi_volume_percent_over_the_crystal's": 1.6, "electron's_potential_energy_at_the_clean_site_over_the_far_atoms'_eV": 0.08, "nearest_atoms": "5 Ge at 2.31–2.78 Å", "host_atoms_that_moved_over_0.3_bonds": 1, "Lowdin_charge_e": 0.73, "moment_added_to_the_cell_muB": 0.0, "charge_correction_eV": 0.04, "atoms": ["Cu 0.00 0.00 0.00", "Ge -0.01 -0.05 -2.31", "Ge 0.10 -0.06 2.34", "Ge 2.01 -1.06 0.77", "Ge -0.04 2.24 1.19", "Ge -2.08 -1.01 1.54", "Ge -3.31 -0.25 -0.50", "Ge -1.18 3.11 -0.80", "Ge 3.24 -0.27 -1.23", "Ge -2.18 -1.05 -2.53", "Ge -0.06 2.30 -2.85", "Ge 1.74 -3.51 0.38", "Ge 2.24 3.08 1.00", "Ge 1.98 -1.06 -3.25", "Ge -3.44 2.21 -0.62", "Ge 3.34 2.21 -1.05", "Ge 3.20 -0.26 2.83", "Ge -0.64 -4.25 -0.01", "Ge -1.90 -3.46 1.92"]}, "in_the_perfect_crystal": {"nearest_atoms": "6 Ge at 2.45 Å", "host_atoms_that_moved_over_0.3_bonds": 0, "Lowdin_charge_e": 0.83, "moment_added_to_the_cell_muB": 0.0, "charge_correction_eV": 0.04, "atoms": ["Cu 0.00 0.00 0.00", "Ge 0.00 -1.28 2.09", "Ge 0.00 -1.28 -2.09", "Ge -1.21 2.13 0.00", "Ge 0.01 1.28 -2.09", "Ge 0.01 1.28 2.09", "Ge 1.22 -2.13 0.00", "Ge -3.47 -1.23 0.00", "Ge 3.47 1.23 0.00", "Ge -2.33 -2.06 -2.02", "Ge -3.50 1.24 0.00", "Ge -2.33 -2.06 2.02", "Ge 2.34 2.07 -2.02", "Ge 3.51 -1.23 0.00", "Ge 2.34 2.07 2.02"]}}, "notes_on_the_results": {"doubts": ["Our DFT code warned of gap_may_close in HSE06 and the dielectric-dependent r²SCAN hybrid."]}, "run_times": ["r²SCAN relaxation of the host alone in the dipole's cell, with a search for lower electronic states, in our DFT code (576 atoms): 397 s on 32 vCPUs (AMD EPYC).", "a search of a defect's sites and shapes, with the learned potential PET-MAD, 2 runs (576 atoms): 258 to 406 s each on 16 vCPUs (AMD EPYC).", "r²SCAN relaxation of the defect in the dipole's cell, with a search for lower electronic states, in our DFT code, 17 runs (577 atoms): 508 to 1,106 s each on 32 vCPUs (AMD EPYC).", "relaxations with a learned potential, and not DFT, 12 runs (577 atoms): 8 to 26 s each on one shared H100.", "r²SCAN relaxation of the host after the guest has left, in the dipole's cell, with a search for lower electronic states, in our DFT code (576 atoms): 758 s on 32 vCPUs (AMD EPYC).", "HSE06 single point of the defect in the dipole's cell, with a search for lower electronic states, in our DFT code, 3 runs (577 atoms): 56 to 64 s each on one H200.", "HSE06 single point of the host alone in the dipole's cell, with a search for lower electronic states, in our DFT code (576 atoms): 48 s on one H200.", "r²SCAN relaxation of carriers that the clean core traps, in the dipole's cell, with a search for lower electronic states, in our DFT code, 2 runs (576 atoms): 408 to 462 s each on 32 vCPUs (AMD EPYC).", "dielectric-dependent r²SCAN hybrid single point of the defect in the dipole's cell, with a search for lower electronic states, in our DFT code (577 atoms): 71 s on one H200.", "dielectric-dependent r²SCAN hybrid single point of the host alone in the dipole's cell, with a search for lower electronic states, in our DFT code (576 atoms): 66 s on one H200.", "r²SCAN relaxation of the host alone in the perfect supercell, with a search for lower electronic states, in our DFT code (576 atoms): 359 s on 32 vCPUs (AMD EPYC).", "r²SCAN relaxation of the defect in the perfect supercell, with a search for lower electronic states, in our DFT code, 9 runs (577 atoms): 491 to 2,089 s each on 32 vCPUs (AMD EPYC).", "HSE06 single point of the defect in the perfect supercell, with a search for lower electronic states, in our DFT code, 2 runs (577 atoms): 55 to 58 s each on one H200.", "HSE06 single point of the host alone in the perfect supercell, with a search for lower electronic states, in our DFT code (576 atoms): 46 s on one H200.", "dielectric-dependent r²SCAN hybrid single point of the defect in the perfect supercell, with a search for lower electronic states, in our DFT code (577 atoms): 64 s on one H200.", "dielectric-dependent r²SCAN hybrid single point of the host alone in the perfect supercell, with a search for lower electronic states, in our DFT code (576 atoms): 62 s on one H200."]}